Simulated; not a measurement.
{"series": "added O (1/4 for each (1×1) cell), on bare bcc (110) faces of the class: metal", "what_changes": "the material, and with it the slab's cell and thickness", "about": "These values are gathered from the members' own records, and the series may have further members that aren't given here. A pair of members is compared in the methods that have both. The methods disagree on it if two put it in opposite orders, each by more than any stated margin, and it's otherwise too close to tell if one is within that margin. Signs are counted likewise. A percentage is null where the mean size is within the margin. Agreement between methods doesn't show that they're right.", "quantities": [{"quantity": "the mean energy of 1/2 O₂(g) → O(surface), in eV", "methods_and_checks": ["r²SCAN+rVV10, on the lowest structures that a search on learned potentials and DFT's relaxations found. A mean or a change counts from the starting surface. RPBE and rev-vdW-DF2 are single points on the r²SCAN+rVV10 structures and lattice, and of those only rev-vdW-DF2 has dispersion. The cell keeps the untreated lattice, so a modified layer can be strained. Energies have no zero-point, thermal or spin–orbit terms, and none is a barrier. Against measurements, r²SCAN+rVV10 overbound atoms on metals by a mean 12% of their bonds (28% for halogens), where RPBE erred by 5%, and its shifts of levels were off by 38%. Both missed our marks."], "members": [{"member": "bare Nb(110), at 3.3 per nm²", "note": "The added atoms lie on the surface, and break none of its back bonds.", "r²SCAN+rVV10": -5.26, "RPBE": -4.52, "rev-vdW-DF2": -4.98}, {"member": "bare Ta(110), at 3.3 per nm²", "note": "The added atoms lie on the surface, and break none of its back bonds.", "r²SCAN+rVV10": -5.44, "RPBE": -4.66, "rev-vdW-DF2": -5.12}, {"member": "bare W(110), at 3.5 per nm²", "note": "The added atoms lie on the surface, and break none of its back bonds.", "r²SCAN+rVV10": -4.56, "RPBE": -3.88, "rev-vdW-DF2": -4.39}], "agreement": {"margin": 0.03, "all methods": {"on_each_member's_sign": {"agree": 3, "disagree": 0}, "on_each_pair's_order": {"agree": 3, "disagree": 0}}, "RPBE against r²SCAN+rVV10": {"on_each_member's_sign": {"agree": 3, "disagree": 0}, "on_each_pair's_order": {"agree": 3, "disagree": 0}, "mean_difference": 0.733, "mean_absolute_difference_as_percent_of_the_mean_size": 14.4, "mean_absolute_difference_in_changes_between_members_as_percent_of_their_mean_size": 11.4}, "rev-vdW-DF2 against r²SCAN+rVV10": {"on_each_member's_sign": {"agree": 3, "disagree": 0}, "on_each_pair's_order": {"agree": 3, "disagree": 0}, "mean_difference": 0.257, "mean_absolute_difference_as_percent_of_the_mean_size": 5.0, "mean_absolute_difference_in_changes_between_members_as_percent_of_their_mean_size": 17.0}}}, {"quantity": "the change of the work function, in eV", "methods_and_checks": ["r²SCAN+rVV10, on the lowest structures that a search on learned potentials and DFT's relaxations found. A mean or a change counts from the starting surface. RPBE and rev-vdW-DF2 are single points on the r²SCAN+rVV10 structures and lattice, and of those only rev-vdW-DF2 has dispersion. The cell keeps the untreated lattice, so a modified layer can be strained. Energies have no zero-point, thermal or spin–orbit terms, and none is a barrier. Against measurements, r²SCAN+rVV10 overbound atoms on metals by a mean 12% of their bonds (28% for halogens), where RPBE erred by 5%, and its shifts of levels were off by 38%. Both missed our marks."], "members": [{"member": "bare Nb(110), at 3.3 per nm²", "r²SCAN+rVV10": -0.3, "RPBE": -0.25, "rev-vdW-DF2": -0.19}, {"member": "bare Ta(110), at 3.3 per nm²", "r²SCAN+rVV10": -0.46, "RPBE": -0.41, "rev-vdW-DF2": -0.34}, {"member": "bare W(110), at 3.5 per nm²", "r²SCAN+rVV10": -0.09, "RPBE": -0.07, "rev-vdW-DF2": -0.03}], "agreement": {"margin": 0.03, "all methods": {"on_each_member's_sign": {"agree": 2, "disagree": 0, "too_close_to_tell": 1}, "on_each_pair's_order": {"agree": 3, "disagree": 0}}, "RPBE against r²SCAN+rVV10": {"on_each_member's_sign": {"agree": 3, "disagree": 0}, "on_each_pair's_order": {"agree": 3, "disagree": 0}, "mean_difference": 0.04, "mean_absolute_difference_as_percent_of_the_mean_size": 14.1, "mean_absolute_difference_in_changes_between_members_as_percent_of_their_mean_size": 8.1}, "rev-vdW-DF2 against r²SCAN+rVV10": {"on_each_member's_sign": {"agree": 2, "disagree": 0, "too_close_to_tell": 1}, "on_each_pair's_order": {"agree": 3, "disagree": 0}, "mean_difference": 0.0967, "mean_absolute_difference_as_percent_of_the_mean_size": 34.1, "mean_absolute_difference_in_changes_between_members_as_percent_of_their_mean_size": 16.2}}}]}